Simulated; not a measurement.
{"formula": "Ta5V5Si6", "space_group": "Amm2", "property": "Bader charges", "method": {"name": "r²SCAN, with Bader's analysis of the density", "program": "our DFT code", "known_error": "In our tests on over 100 crystals, our DFT code's and VASP's mean charges of an element differed by 0.01 e in the median, and by about 0.3 e at most, in perchlorates, where our DFT code's match a calculation with all the electrons."}, "notes": ["Sites are numbered by element in the order of the structure's list, and are given only where an element's atoms differ by 0.05 e or more.", "A Bader charge is not an oxidation state: in a salt it's usually smaller, and in an alloy it also counts how the atoms share the space.", "Our own script averages the atoms' charges, and gives any maximum of the density on a bond between two like atoms of a non-metal or metalloid to those atoms.", "Electrons between the atoms, as in an electride, count as an atom's unless the density has a maximum there.", "The values leave out spin–orbit coupling.", "The remaining notes are on the crystal's structure and ground state.", "r²SCAN can give a metal moments that are too large, or that the real one lacks, and can choose the wrong order."], "caution": "The crystal's structure or ground state is in some doubt; see the notes after the results.", "structure": {"cell": {"a": 4.929, "b": 12.657, "c": 7.344}, "sites": [["Ta", "2a", 0, 0, 0], ["Ta", "4d", 0, 0.1169, 0.3549], ["Ta", "4e", 0.5, 0.1246, 0.1122], ["V", "2b", 0.5, 0, 0.4909], ["V", "8f", 0.2519, 0.1678, 0.74], ["Si", "2a", 0, 0, 0.6437], ["Si", "2b", 0.5, 0, 0.8306], ["Si", "4d", 0, 0.2043, 0.0347], ["Si", "4e", 0.5, 0.1956, 0.4403]], "relaxed_in": "r²SCAN", "starting_structure": "a calculated one from the Alexandria database"}, "values": {"mean_charges_e": {"Ta": 0.8, "V": 0.82, "Si": -1.35}, "charges_of_unlike_sites_e": {"Ta1": 0.78, "Ta2": 0.78, "Ta3": 0.83, "V1": 0.89, "V2": 0.81}, "mean_basin_volumes_Å3": {"Ta": 15.4, "V": 10.3, "Si": 16.8}}, "ground_state": {"method": "r²SCAN", "program": "our DFT code", "energy_above_hull_meV_per_atom": 12, "magnetic_order": "ferromagnetic", "kind_of_order_is_decided_in_this_method": false}, "notes_on_the_results": {"notes": ["The remaining notes are on the crystal's structure and ground state.", "The magnetic order is undecided, since the lowest states are too close to rank with confidence."]}, "run_times": {"this_property": ["Our DFT code, r²SCAN single point with Bader charges (16 atoms, 384 k-points, spin-polarised): 94 s on 16 vCPUs (AMD EPYC)."]}}